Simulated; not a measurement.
{"formula": "MnSb2F8", "space_group": "C2/m", "property": "relaxed structure and formation energy", "method": {"name": "r²SCAN+U+rVV10 (U = 1.7 eV on Mn)", "program": "dft", "known_error": "On oxides and halides with a U in our tests, it missed measured formation enthalpies by 0.03 eV per atom and volumes by 2% on average; but in 131 F-rich crystals, r²SCAN+rVV10, mostly without a U, made every volume smaller than the measured one, by 6% on average. Its competing phases and elements may have used any of our builds. Put on one zero, their energies agreed within 0.13 meV per atom in nine of ten, but about one magnetic run in fifty ended in another state."}, "notes": ["A learned potential took the relaxation's first steps, and DFT finished it. No distortion of lower symmetry was looked for, except any that an order of spins or orbitals brings, so the crystal may be unstable against one.", "The values with spin–orbit coupling rest on a further run, with no atom moved and the spins started along c. All the others leave it out.", "The hull is built from a list of measured and predicted phases of these elements, in the same method. Most of those were relaxed by a learned potential and then loosely by DFT, which in a few left the potential's cell as it was.", "The energies of the metals with a U, and of O₂, F₂ and Cl₂, each have a shift that is fitted to measured formation enthalpies.", "In our tests on fluorides of Cr and Co, the method favoured the metal's higher valence by about 0.2 eV per metal atom, which bears on the energy above the hull.", "A label such as F1 counts that element's sites, in the structure's order.", "The formation energy is relative to Mn's fitted energy, rhombohedral Sb and F₂'s fitted energy.", "Our list of phases has no other structure of this formula, so none was compared.", "Its gap is called direct or indirect in the zone of the magnetic cell, which is twice as large as the crystal's primitive cell and folds its bands.", "In our tests on five chlorides and bromides, the gap in r²SCAN with a U was up to 1.5 eV too narrow. We have tested no fluoride, whose gap may be several eV too narrow.", "r²SCAN+U+rVV10 can choose the wrong magnetic order, or give one to a crystal that really has none."], "values": {"formation_energy_eV_per_atom": -2.601, "energy_above_hull_meV_per_atom": 12, "band_gap_eV": 4.19, "gap_is_direct": false, "least_direct_gap_eV": 4.25, "density_g_per_cm3": 4.65, "volume_Å3_per_atom": 14.62, "magnetic_order": "antiferromagnetic", "kind_of_order_is_decided_in_this_method": true, "net_moment_μB_per_formula_unit": 0.0, "formation_energy_with_spin_orbit_eV_per_atom": -2.592, "band_gap_with_spin_orbit_eV": 4.14, "dimensions_of_bonding": 2, "is_polar": false, "nearest_neighbours_Å": {"Sb–F": 1.98, "Mn–F": 2.1}, "neighbours": {"Mn": "6 F (4 at 2.10 and 2 at 2.16 Å) [MnF₆ octahedron, angles 86 to 94°]", "Sb": "7 F (4 at 1.98 to 2.12, 1 at 2.47 and 2 at 2.84 Å) [1 more F at 3.22 Å]", "F1": "1 Sb at 1.98 Å and 1 Mn at 2.16 Å (Sb–F–Mn 146°)", "F2": "2 Sb at 1.99 and 2.47 Å (113° apart)", "F3": "1 Mn at 2.10 Å and 2 Sb at 2.12 and 2.84 Å"}, "shortest_distances_of_other_pairs_Å": {"Sb–Sb": 3.73, "Mn–Sb": 3.96}, "lowest_mixture_of_other_formulas": [{"formula": "SbF3", "space_group": "Ama2", "share_of_atoms": 0.727, "formation_energy_eV_per_atom": -2.488, "structure_is_from": "the Materials Project"}, {"formula": "MnF2", "space_group": "Pbcn", "share_of_atoms": 0.273, "formation_energy_eV_per_atom": -2.944, "structure_is_from": "the Materials Project"}], "energy_above_that_mixture_meV_per_atom": 12}, "structure": {"cell": {"a": 9.373, "b": 7.026, "c": 5.111, "beta": 107.07}, "sites": [["Mn", "2a", 0, 0, 0], ["Sb", "4i", 0.3379, 0, 0.6839], ["F", "4i", 0.133, 0, 0.7199], ["F", "4i", 0.3907, 0, 0.0896], ["F", "8j", 0.1479, 0.2032, 0.2343]], "relaxed_in": "r²SCAN+U+rVV10 (U = 1.7 eV on Mn)", "before_relaxation": {"source": "a calculated one from the Alexandria database", "space_group": "C2/m", "cell": {"a": 9.801, "b": 7.19, "c": 5.23, "beta": 108.95}, "sites": [["Mn", "2a", 0, 0, 0], ["Sb", "4i", 0.3329, 0, 0.6967], ["F", "4i", 0.1361, 0, 0.7397], ["F", "4i", 0.3998, 0, 0.1052], ["F", "8j", 0.1439, 0.2041, 0.2367]]}}, "notes_on_the_results": {"notes": ["The lowest orders that were compared lie within 1 meV per magnetic atom of each other, so in this method the crystal would order only below about 10 K, if at all, unless other pairs of spins couple more strongly.", "Through its 6 F, Mn shares edges with 2 Sb, and corners with 6 Sb. Through its 7 F, Sb shares edges with 1 Mn and 3 Sb, and corners with 3 Mn.", "The strongest bonds, judged by their lengths, form layers, and the shortest contact between those is F–F at 2.83 Å.", "The MnF₂ in the mixture lies 3 meV per atom below its usual form, which is in space group P4_2/mnm (COD 9007535).", "The relaxed crystal is itself among the listed phases, one from Alexandria.", "Occupations of the d shells' natural orbitals, out of 1 for each spin, with U = 1.7 eV on Mn: Mn, majority 1.00 × 3, 0.99 × 2 and minority 0.07, 0.06, 0.02 × 3."]}, "run_times": {"relaxation_and_ground_state": ["The learned potential PET-OMat, first guess at the structure, which DFT may not use (11 atoms): 12 s on 4 vCPUs (AMD EPYC).", "r²SCAN+U+rVV10 single point, 3 runs (11 atoms, spin-polarised): from 13 s (60 k-points) to 13 s (60 k-points, light settings) on 4 vCPUs (AMD EPYC), summing to 39 s.", "r²SCAN+U+rVV10 single point, 5 runs (22 atoms, spin-polarised, light settings): from 6 s to 8 s (both of those: 32 k-points) on 16 vCPUs (AMD EPYC), summing to 33 s.", "r²SCAN+U+rVV10 relaxation, 4 runs (spin-polarised): from 12 s (11 atoms, 240 k-points, 2 steps) to 23 s (22 atoms, 120 k-points, 2 steps) on 16 vCPUs (AMD EPYC), summing to 63 s.", "r²SCAN+U+rVV10 single point with band energies, 3 runs (22 atoms, spin-polarised): from 8 s (24 k-points, bands at 12 k-points) to 46 s (120 k-points, bands at 124 k-points) on 16 vCPUs (AMD EPYC), summing to 93 s.", "r²SCAN+U+rVV10+SOC single point with band energies (22 atoms, 24 k-points, bands at 12 k-points): 29 s on 16 vCPUs (AMD EPYC).", "Together these used 62 vCPU-minutes."]}}